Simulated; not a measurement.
{"formula": "HoPdGa", "space_group": "Pnma", "property": "plasma frequency and Fermi velocity", "method": {"name": "r²SCAN", "program": "Our DFT code and BoltzTraP2 26.3.1", "known_error": "In our tests on 28 metals, its plasma frequencies missed the measured ones by 13% in the median and were mostly too high, most of all in the magnets Fe and FeSn, at 1.7 and 2.6 times the measured."}, "notes": ["BoltzTraP2 interpolated the bands from 2700 irreducible k-points. The sums over the Fermi surface are at 300 K, without spin–orbit coupling. The plasma frequency is Drude's, unscreened. All electrons are taken to have one mean free path λ, which isn't calculated. Correlations that make electrons heavier are left out.", "The remaining notes are on the crystal's structure and ground state.", "Ho is calculated as trivalent, with its 4f electrons held in the core, so their moment and levels are left out. Its PAW file is pslibrary's, regenerated with an added f projector that was set by agreement with VASP."], "caution": "The crystal's structure or ground state is in some doubt; see the notes after the results.", "values": {"plasma_frequency_eV": 4.0, "rms_fermi_velocity_1e5_m_per_s": 4.81, "resistivity_times_mean_free_path_1e-16_ohm_m2": 15.4, "lowest_plasma_frequency_eV": 3.22, "highest_plasma_frequency_eV": 4.37, "resistivity_times_mean_free_path_along_best_axis_1e-16_ohm_m2": 12.8, "resistivity_times_mean_free_path_along_worst_axis_1e-16_ohm_m2": 24.1}, "structure": {"cell": {"a": 6.884, "b": 4.431, "c": 7.552}, "sites": [["Ho", "4c", 0.0162, 0.25, 0.2004], ["Pd", "4c", 0.2829, 0.25, 0.9056], ["Ga", "4c", 0.179, 0.25, 0.5773]], "relaxed_in": "r²SCAN", "starting_structure": "a calculated one from the Materials Project"}, "ground_state": {"method": "r²SCAN", "program": "our DFT code", "energy_above_hull_meV_per_atom": 0, "magnetic_order_without_4f_moments": "none"}, "notes_on_the_results": {"notes": ["The plasma frequency is 4.37 eV along a, 4.31 along b and 3.22 along c, with a root mean square of 4.00. On their own k-mesh, these sums have 0.51 states per eV and atom at the Fermi level.", "The resistivity times λ is 12.8 × 10⁻¹⁶ Ω m² along a, 13.4 along b and 24.1 along c, with a harmonic mean of 15.4.", "The remaining notes are on the crystal's structure and ground state.", "Learned potentials relaxed some other structures of this formula and put them higher, and DFT didn't calculate them, so one may still be lower."]}, "run_times": {"this_property": ["Our DFT code, r²SCAN single point with band energies, 11 runs (12 atoms, 192 k-points): from 13 s (bands at 69 k-points) to 48 s (bands at 1,078 k-points) on 16 vCPUs (AMD EPYC), summing to 5.2 min.", "BoltzTraP2, band interpolation and Boltzmann transport, 5 runs (12 atoms): from 3 s (8 bands, 69 irreducible k-points) to 44 s (9 bands, 2,700 irreducible k-points) on 4 vCPUs (Intel Xeon), summing to 66 s.", "Together these used 87 vCPU-minutes."]}}